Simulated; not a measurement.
{"reaction": "RuO3 → RuO2 + O", "what": "Loss of O from ruthenium trioxide as an atom, in the gas", "about": "Each species is calculated as one uncharged molecule in vacuum, in its lowest form found, whatever its form in a real solid, liquid or vapour. Molecules are chosen to fill series, and some have never been made.", "series": ["Loss of O from MO3 as an atom, in the gas", "Loss of O from RuOₙ as an atom, in the gas"], "method": {"program": "The DFT code, in Gaussian basis sets, with all electrons and scalar relativity (X2C).", "structures": "Shapes, conformers and spins were searched with the learned potential OrbMol-v2. The lowest few of each spin were then relaxed in PBE0-D3(BJ), which also gave the harmonic vibrations. That used x2c-TZVPPall on C and H, and the energies' basis on other atoms.", "energies": "Single points on those structures, each with a search for lower electronic states, in x2c-TZVPPall (quadruple zeta from K on) with added diffuse functions, and with no counterpoise correction. Open shells are unrestricted, and so is a singlet where that lowers it. Each species has the spin that is lowest in ωB97M-V, which is the main method. ωB97M(2) is a double hybrid. Its second-order term can fail badly for a partly filled d shell, above all in the first row.", "CCSD(T)": "On restricted Hartree–Fock orbitals, in x2c-TZVPPall, plus MP2's change on going to x2c-QZVPPall with added diffuse functions. Hf to Hg instead have cc-pwCVTZ-PP and cc-pwCVQZ-PP, with core potentials. The valence is correlated, with any shells just under it, and the rest is frozen. It isn't extrapolated to a complete basis.", "thermal_terms": "An ideal gas at 1 bar, of rigid rotors with PBE0-D3(BJ)'s unscaled harmonic vibrations. The entropy of modes under about 100 cm⁻¹ is damped by Grimme's formula. Only one conformer counts, so entropies and free energies of floppy molecules are rough. All the methods share these terms, and the spin–orbit shift.", "charges_and_bond_orders": "Intrinsic charges and spin populations come from the DFT code's own form of intrinsic atomic orbitals, and bond orders are Wiberg–Mayer indices in similar orbitals.", "spin_orbit_coupling": "Its shift is that of self-consistent two-component PBE0, in a triple-zeta basis with spin–orbit core potentials on heavy atoms. A light degenerate radical has its first-order lowering instead, and a free F, Cl or Br atom has its hydride's shift plus that lowering (an atom's from the DFT code's built-in PBE atom)."}, "check_against_measurements": "This reaction counts as unchecked, as the check had too few cases like it. On 30 measured transition metals' bond enthalpies (nearly all to F, Cl or methyl, and none of them to Zr or Hf), ωB97M-V is off by a mean of 18 kJ/mol (4.8%), and passes the marks that were set beforehand.", "check_of_the_search": "Of 139 random reactions that were searched again, with 2.5 times the effort and other random starts, 0 of 263 species and 2 of 32 saddles came out over 4 kJ/mol lower. The largest fall in a barrier was 41 kJ/mol (13%). The reaction enthalpies moved by a mean of 0.1 kJ/mol (0.04%). That leaves out 1 whose repeat hadn't ended.", "doubts": ["Some of these results are doubtful; see the notes after them."], "products_less_reactants": {"enthalpy_at_298_K_kJ_per_mol": {"ωB97M-V": 377.0, "PBE0-D3(BJ)": 404.9, "r²SCAN-D4": 480.6, "ωB97M(2)": 447.0, "CCSD(T)": 438.6}, "agreement": "The 5 values agree on its sign. They span 104 kJ/mol, or 27% of ωB97M-V's.", "its_parts_kJ_per_mol": {"ωB97M-V electronic energy": 383.8, "spin–orbit shift": -1.8, "PBE0-D3(BJ) zero-point energy": -9.1, "heating to 298 K": 4.0}, "PBE0-D3(BJ)_entropy_at_298_K_J_per_mol_K": 140, "ωB97M-V_Gibbs_energy_at_1_bar_kJ_per_mol": {"298 K": 335, "500 K": 306, "700 K": 277}, "D3(BJ)_dispersion's_part_of_PBE0's_value_kJ_per_mol": 2.6}, "the_broken_bond_in_PBE0-D3(BJ)": {"ligand": "O", "distances_Å": {"Ru–O": 1.664}, "bond_order": 1.56, "relaxed_force_constant_N_per_m": 809, "ligand's_intrinsic_charge_e": -0.51, "ligand's_Bader_charge_e": -0.64, "electronic_energy_to_part_the_unrelaxed_fragments_kJ_per_mol": 467, "their_relaxation_afterwards_kJ_per_mol": {"the rest": -54, "the ligand": 0}}, "ceilings_on_the_rate": {"method": "A rough ceiling, as no path was searched: the equilibrium constant, times the rate at which the two products would rejoin if every collision of hard spheres 5 Å across did so, and at most kT/h. A barrier to rejoining, a change of spin or the need to line up makes the real rate lower, perhaps by powers of ten. It's the forward rate alone, in the high-pressure limit, so a small molecule at a reactor's pressure can be far slower, and a surface far faster. The rates aren't checked against measurements, and an error of 10 kJ/mol changes one 8-fold at 300 °C. The methods share their entropies, whose error can be tenfold too, and isn't in the spread.", "200 °C": {"log10_of_the_rate_per_s": {"ωB97M-V": -24.2, "PBE0-D3(BJ)": -27.3, "r²SCAN-D4": -35.7, "ωB97M(2)": -32.0, "CCSD(T)": -31.0}, "spread_across_methods_in_powers_of_ten": 11.4, "in_ωB97M-V": {"set_by": "the products' parting", "ΔH_kJ_per_mol": 378, "log10_of_the_prefactor_of_exp(−ΔH/RT)_per_s": 17.5}}, "300 °C": {"log10_of_the_rate_per_s": {"ωB97M-V": -17.0, "PBE0-D3(BJ)": -19.5, "r²SCAN-D4": -26.4, "ωB97M(2)": -23.4, "CCSD(T)": -22.6}, "spread_across_methods_in_powers_of_ten": 9.4, "in_ωB97M-V": {"set_by": "the products' parting", "ΔH_kJ_per_mol": 378, "log10_of_the_prefactor_of_exp(−ΔH/RT)_per_s": 17.5}}, "400 °C": {"log10_of_the_rate_per_s": {"ωB97M-V": -11.9, "PBE0-D3(BJ)": -14.0, "r²SCAN-D4": -19.9, "ωB97M(2)": -17.3, "CCSD(T)": -16.7}, "spread_across_methods_in_powers_of_ten": 8.0, "in_ωB97M-V": {"set_by": "the products' parting", "ΔH_kJ_per_mol": 378, "log10_of_the_prefactor_of_exp(−ΔH/RT)_per_s": 17.4}}}, "species": [{"species": "RuO3", "name": "ruthenium trioxide", "formula": "O3Ru", "spin": "singlet", "spins_tried": ["singlet", "triplet"], "starts_relaxed": {"by the learned potential": 22, "by DFT, until clearly higher": 10}, "in_PBE0-D3(BJ)": {"bonds_to_the_centre": [{"ligand": "O", "count": 3, "distances_Å": {"Ru–O": 1.664}, "bond_order": 1.56, "relaxed_force_constant_N_per_m": 809, "ligand's_intrinsic_charge_e": -0.51}], "angles_degrees": {"O–Ru–O": [120]}, "centre's_charge_e": {"intrinsic": 1.52, "Bader": 1.92}, "dipole_moment_D": 0.0, "highest_filled_level_eV": -8.79, "orbital_gap_eV": 3.82, "zero_point_energy_kJ_per_mol": 22.3, "entropy_at_298_K_J_per_mol_K": 286, "strongest_harmonic_infrared_bands_[cm⁻¹,km/mol]": [[316, 3], [992, 317]], "atoms_Å": "Ru 0.000 0.000 0.000; O 0.376 -1.618 0.095; O -1.511 0.474 -0.510; O 1.135 1.144 0.415"}}, {"species": "RuO2", "name": "ruthenium dioxide", "formula": "O2Ru", "spin": "singlet", "spins_tried": ["singlet", "triplet", "quintet"], "electronic_energies_of_other_low_spins_over_this_one_kJ_per_mol": {"triplet": {"ωB97M-V": 63.1, "PBE0-D3(BJ)": 38.4, "r²SCAN-D4": 14.4, "ωB97M(2)": 51.3}}, "starts_relaxed": {"by the learned potential": 26, "by DFT, until clearly higher": 9}, "in_PBE0-D3(BJ)": {"bonds_to_the_centre": [{"ligand": "O", "count": 2, "distances_Å": {"Ru–O": 1.661}, "bond_order": 1.64, "relaxed_force_constant_N_per_m": 803, "ligand's_intrinsic_charge_e": -0.6}], "angles_degrees": {"O–Ru–O": [153]}, "centre's_charge_e": {"intrinsic": 1.21, "Bader": 1.55}, "dipole_moment_D": 1.71, "highest_filled_level_eV": -7.86, "orbital_gap_eV": 3.71, "zero_point_energy_kJ_per_mol": 13.2, "entropy_at_298_K_J_per_mol_K": 265, "strongest_harmonic_infrared_bands_[cm⁻¹,km/mol]": [[197, 26], [982, 505], [1028, 5]], "atoms_Å": "Ru 0.000 0.000 0.000; O -0.840 -1.431 -0.084; O 1.175 0.986 0.637"}}, {"species": "O", "name": "oxygen atom", "formula": "O", "smiles": "[O]", "spin": "triplet", "⟨S²⟩_in_ωB97M-V": 2.004}], "notes_on_the_results": {"doubts": ["ωB97M-V's reaction energy is 62 kJ/mol below CCSD(T)'s 445 (both electronic), so the main value is unsure."]}, "run_times": ["search over shapes, conformers and spins, with the learned potential OrbMol-v2, 2 runs (3 to 4 atoms): 14 to 17 s each on 4 vCPUs (AMD EPYC, Intel Xeon).", "PBE0-D3(BJ) relaxations and vibrations, in the DFT code, 3 runs (1 to 4 atoms): 5 to 720 s each on 4 vCPUs (AMD EPYC, Intel Xeon).", "single points in four functionals, with PBE0's charges and bond orders, in the DFT code, 4 runs (1 to 4 atoms): 4 to 98 s each on 4 vCPUs (AMD EPYC).", "PBE0 single points without and with spin–orbit coupling, in the DFT code, 3 runs (1 to 4 atoms): 5 to 23 s each on 4 vCPUs (AMD EPYC).", "CCSD(T) in a triple-zeta basis, and MP2 in a quadruple-zeta one, in the DFT code (4 atoms): 36 s on 8 vCPUs (AMD EPYC).", "CCSD(T) in a triple-zeta basis, and MP2 in a quadruple-zeta one, in the DFT code, 2 runs (1 to 3 atoms): 4 to 11 s each on 4 vCPUs (AMD EPYC).", "PBE0-D3(BJ) single points of the two unrelaxed fragments, in the DFT code (3 atoms): 22 s on 4 vCPUs (AMD EPYC)."]}